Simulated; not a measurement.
{"formula": "ZrTi3N4", "space_group": "Pm-3m", "property": "relaxed structure and formation energy", "method": {"name": "r²SCAN", "program": "dft", "known_error": "On compounds other than oxides and halides in our tests, it missed measured formation enthalpies by 0.06 eV per atom and volumes by 1.6% on average. Its competing phases and elements may have used one too. Put on one zero, their energies agreed within 0.13 meV per atom in nine of ten, but about one magnetic run in fifty ended in another state."}, "notes": ["A learned potential took the relaxation's first steps, and DFT finished it. No distortion of lower symmetry was looked for, except any that an order of spins or orbitals brings, so the crystal may be unstable against one.", "The hull is built from a list of measured and predicted phases of these elements, in the same method. Most of those were relaxed by a learned potential and then loosely by DFT, which in a few left the potential's cell as it was.", "In our tests the cohesive energies of 22 transition metals missed by 0.4 eV per atom on average, and a compound carries its elements' errors in proportion.", "The states at the Fermi level are averaged over about 0.1 eV.", "A label such as N1 counts that element's sites, in the structure's order.", "The formation energy is relative to ω-Zr (lower in r²SCAN than its usual form), ω-Ti (lower in r²SCAN than its usual form) and N₂ molecules.", "Our list of phases has no other structure of this formula, so none was compared."], "structure": {"cell": {"a": 4.343}, "sites": [["Zr", "1a", 0, 0, 0], ["Ti", "3c", 0, 0.5, 0.5], ["N", "1b", 0.5, 0.5, 0.5], ["N", "3d", 0.5, 0, 0]], "relaxed_in": "r²SCAN", "before_relaxation": {"source": "an ordered model of a disordered alloy, made by putting other elements into a structure from the Materials Project or the Crystallography Open Database and relaxing it with the learned potential PET-OMat", "space_group": "Pm-3m", "cell": {"a": 4.359}, "sites": [["Zr", "1a", 0, 0, 0], ["Ti", "3c", 0, 0.5, 0.5], ["N", "1b", 0.5, 0.5, 0.5], ["N", "3d", 0.5, 0, 0]]}}, "values": {"formation_energy_eV_per_atom": -1.871, "energy_above_hull_meV_per_atom": 74, "cohesive_energy_eV_per_atom": 6.73, "band_gap_eV": 0.0, "states_at_fermi_level_per_eV_per_atom": 0.41, "unenhanced_sommerfeld_coefficient_mJ_per_K2_per_mol_of_atoms": 0.97, "density_g_per_cm3": 5.89, "volume_Å3_per_atom": 10.24, "magnetic_order": "none", "dimensions_of_bonding": 3, "is_polar": false, "nearest_neighbours_Å": {"Ti–N": 2.17, "Zr–N": 2.17}, "neighbours": {"Zr": "6 N at 2.17 Å and 12 Ti at 3.07 Å [ZrN₆ octahedron]", "Ti": "6 N at 2.17 Å, 4 Zr at 3.07 Å and 8 Ti at 3.07 Å [TiN₆ octahedron]", "N1": "6 Ti at 2.17 Å", "N2": "2 Zr at 2.17 Å and 4 Ti at 2.17 Å"}, "lowest_mixture_of_other_formulas": [{"formula": "TiN", "space_group": "Fm-3m", "share_of_atoms": 0.75, "formation_energy_eV_per_atom": -1.943, "structure_is_from": "the Materials Project"}, {"formula": "ZrN", "space_group": "P6_3/mmc", "share_of_atoms": 0.25, "formation_energy_eV_per_atom": -1.953, "structure_is_from": "our own calculations"}], "energy_above_that_mixture_meV_per_atom": 74}, "notes_on_the_results": {"notes": ["The ZrN in the mixture lies 16 meV per atom below a measured form, which is in space group Fm-3m (COD 1538058).", "No lower state came from starting with parallel or opposed spins."]}, "run_times": {"relaxation_and_ground_state": ["The learned potential PET-MAD, first guess at the structure, which DFT may not use (8 atoms): 10 s on 4 vCPUs (AMD EPYC).", "r²SCAN single point, 11 runs: from 5 s (8 atoms, 500 k-points, light settings) to 25 s (16 atoms, 216 k-points, spin-polarised, light settings) on 4 vCPUs (AMD EPYC), summing to 2.0 min.", "r²SCAN relaxation (8 atoms, 500 k-points, 5 steps): 10 s on 4 vCPUs (AMD EPYC).", "r²SCAN single point with band energies (8 atoms, 9×9×9 k-mesh, bands at 118 k-points): 9 s on 4 vCPUs (AMD EPYC).", "Together these used 9.9 vCPU-minutes."]}}